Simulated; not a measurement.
{"formula": "AgCuFe2O4", "space_group": "P-6m2", "property": "lattice thermal conductivity", "of": {"temperature_K": 600}, "method": {"name": "the phonons' Boltzmann equation with three-phonon, four-phonon and isotope scattering but none by spins, and wave-like tunnelling between branches, on forces from r²SCAN+U", "program": "The DFT code, phono3py 4.13 and FourPhonon 1.3, with our own scripts for the force constants", "known_error": "In our test of r²SCAN near 300 K on 7 crystals with such strongly damped phonons, it was typically a factor of 1.4 from the measured value, and mostly too low. None of those was a metal or a magnet, or held hydrogen."}, "notes": ["Ag and Cu are ordered here on sites with like surroundings, over which a real sample may mix them at random. The conductivity is the ordered model's. Scattering by disorder is left out, so the disordered alloy's may be several times lower, above all where it mixes unlike masses.", "The conductivity is a mean over directions, for the perfect lattice as it is at 0 K, whether or not that survives to this temperature.", "The force constants were fitted to the forces in 28 randomly displaced supercells, with Born charges found by perturbation theory with PBEsol+U, on the crystal as relaxed in that, with a U of 3.5 eV on Fe.", "The strongest bonds set the cubic forces' share, which says little of a loosely held atom.", "The carriers' medians are weighted by the heat that each mode carries, and that of the free path needn't be the product of the other two. These medians follow whichever modes still carry the heat, so more scattering can raise them.", "Branches are counted from the lowest at each wavevector.", "The phonons' mesh has 1,445 wavevectors, and a listed mode's share of the heat is that of all its equivalent wavevectors together. The modes nearest Γ also stand for the longer waves that the mesh misses, so their shares, and those of the lowest frequencies, depend on the mesh. The four-phonon rates are sampled at random, so the lifetime and share of a mode that is scattered mostly that way can be far off.", "Tunnelling between branches is in the conductivity, and is left out of the shares of the heat and of the medians.", "An element's sites are numbered in the order in which the structure lists them.", "The heat capacity and the diffusivity too are the vibrations' alone.", "Wavevectors q are in the reciprocal axes of the conventional cell.", "The remaining notes are on the crystal's structure and ground state.", "r²SCAN binds monovalent Cu in oxides too weakly against divalent Cu and the metal, by about 0.1 eV for each Cu atom in our test against measurement. So it makes Cu₂O unstable against CuO and Cu, though the real one is stable.", "In our tests on oxides, the gap in r²SCAN with a U missed measured ones by 0.5 eV on average, and was about as often too wide as too narrow.", "r²SCAN+U can choose the wrong magnetic order, or give one to a crystal that really has none."], "caution": "Some of these results are doubtful; see the notes after them.", "structure": {"cell": {"a": 3.042, "c": 11.935}, "sites": [["Ag", "1a", 0, 0, 0], ["Cu", "1d", "1/3", "2/3", 0.5], ["Fe", "2i", "2/3", "1/3", 0.2606], ["O", "2g", 0, 0, 0.1749], ["O", "2h", "1/3", "2/3", 0.347]], "relaxed_in": "r²SCAN+U (U = 2.5 eV on Fe)", "starting_structure": "a calculated one from the Open Quantum Materials Database"}, "values": {"conductivity_W_per_m_K": 8.1, "conductivity_by_axis_W_per_m_K": {"a": 6.9, "b": 6.9, "c": 10}, "isotopically_pure_conductivity_W_per_m_K": 8.1, "conductivity_in_100_nm_grains_W_per_m_K": 5.8, "conductivity_by_axis_within_one_100_nm_grain_W_per_m_K": {"a": 5.2, "b": 5.2, "c": 6.9}, "frequency_below_which_heat_is_carried_in_100_nm_grains_cm-1": {"50%": 110, "90%": 262}, "percent_of_heat_by_the_lowest_three_branches_in_100_nm_grains": 25, "lattice_thermal_diffusivity_mm2_per_s": 2.5, "isochoric_heat_capacity_MJ_per_m3_K": 3.26, "heat_carriers": {"median_free_path_nm": 23, "median_speed_km_per_s": 3.5, "median_lifetime_ps": 5.8, "percent_of_heat_capacity_that_carries_half_the_heat": 1.3}, "frequency_below_which_heat_is_carried_cm-1": {"50%": 86, "90%": 225}, "percent_of_heat_by_frequency_cm-1": {"0 to 50": 31, "50 to 100": 25, "100 to 150": 22, "150 to 200": 10, "200 to 250": 4, "250 to 300": 3, "300 to 350": 2, "over 350": 3}, "percent_of_heat_by_branch": {"1": 14, "2": 16, "3": 5, "4": 8, "5": 13, "6": 9, "7 to 24": 35}, "modes_that_carry_the_most_heat": [{"branch": 4, "at": "q = (1/17, 0, 1/5)", "equivalent_wavevectors": 12, "frequency_cm-1": 53, "speed_km_per_s": 5.6, "lifetime_ps": 20, "percent_of_heat": 4.5}, {"branch": 2, "at": "q = (1/17, 0, 1/5)", "equivalent_wavevectors": 12, "frequency_cm-1": 36, "speed_km_per_s": 3.5, "lifetime_ps": 49, "percent_of_heat": 4.4}, {"branch": 1, "at": "q = (1/17, 0, 0)", "equivalent_wavevectors": 6, "frequency_cm-1": 14, "speed_km_per_s": 2.0, "lifetime_ps": 210, "percent_of_heat": 3.7}, {"branch": 5, "at": "q = (0, 0, 1/5)", "equivalent_wavevectors": 2, "frequency_cm-1": 47, "speed_km_per_s": 8.4, "lifetime_ps": 44, "percent_of_heat": 3.5}, {"branch": 2, "at": "q = (1/17, 1/17, 1/5)", "equivalent_wavevectors": 12, "frequency_cm-1": 45, "speed_km_per_s": 4.5, "lifetime_ps": 28, "percent_of_heat": 3.3}, {"branch": 7, "at": "q = (1/17, 0, 2/5)", "equivalent_wavevectors": 12, "frequency_cm-1": 97, "speed_km_per_s": 6.8, "lifetime_ps": 8.7, "percent_of_heat": 2.2}, {"branch": 3, "at": "q = (1/17, 0, 2/5)", "equivalent_wavevectors": 12, "frequency_cm-1": 44, "speed_km_per_s": 3.5, "lifetime_ps": 24, "percent_of_heat": 1.8}, {"branch": 4, "at": "q = (1/17, 0, 2/5)", "equivalent_wavevectors": 12, "frequency_cm-1": 53, "speed_km_per_s": 4.3, "lifetime_ps": 18, "percent_of_heat": 1.7}], "heat_capacity_weighted_anharmonic_linewidth_percent_of_frequency": 4.6, "that_linewidth_without_four_phonon_scattering_percent": 3.1, "cubic_forces_at_classical_thermal_displacements_percent_of_harmonic": 25, "four_phonon_percent_of_heat_carrying_phonons_scattering": 21, "tunnelling_percent_of_conductivity": 5}, "ground_state": {"method": "r²SCAN+U", "program": "dft", "energy_above_hull_meV_per_atom": 59, "magnetic_order": "antiferromagnetic"}, "notes_on_the_results": {"notes": ["The forces are those of the antiferromagnetic state that was calculated, at 0 K. Its spins then have less symmetry than the crystal, so the fit averages the force constants over their domains, and misses the harmonic forces by 2.9%. Heat that the spins carry is left out, and so is their scattering of phonons. That scattering would lower the lattice's part, above all where the spins are disordered. In our test at 300 K, MnF₂, MnO and MnTe, and NiO and Fe₂O₃ with a U, came out at 0.7 to 1.4 times their measured conductivities, but Cr₂O₃ at 3.4 times.", "The conductivity would be 38% higher without four-phonon scattering, and unchanged in the relaxation-time approximation.", "Our own correction for the longest sound waves, which phono3py's mesh samples poorly, gives 8% of the conductivity.", "The grains' walls are taken to scatter every phonon. The conductivity in grains includes 0.38 W/(m K) of tunnelling, which was calculated again with the walls' scattering added to the modes' widths. The values by axis within one grain include tunnelling.", "Tunnelling isn't calculated again for the mean values without four-phonon scattering and with one isotope of each element, but is held at 0.38 W/(m K).", "By the fitted force constants, the lowest optical mode at Γ is 44 cm⁻¹, moving the atoms mostly perpendicular to c, with 66% of its kinetic energy on Fe and 34% on O (17% on O1 and 16% on O2); and the lowest mode of the waves that double the cell, at A, is 21 cm⁻¹, moving the atoms mostly perpendicular to c, with 46% of its kinetic energy on Fe, 28% on Cu and 26% on O (13% on O2 and 13% on O1). Under 40 cm⁻¹ the fit can be off by tens of cm⁻¹, and can hide a weak instability. A mode can be low because its atoms are heavy, so these shares needn't show which atom is held most loosely.", "At 600 K its phonons are strongly damped. Heat then also shifts their frequencies, which is left out, and can change the value by a third or more.", "A separate calculation of its harmonic spectrum, by frozen waves, found no imaginary mode at its own wavevectors.", "The remaining notes are on the crystal's structure and ground state.", "In its magnetic order, a distortion strains the crystal by up to 0.2%, which is averaged out in the structure that is given."]}, "run_times": {"this_property": ["Drawing of randomly displaced supercells: 2 s on 4 vCPUs (AMD EPYC).", "r²SCAN+U single point, 32 runs (spin-polarised): from 38 s (96 atoms, 2×2×2 k-mesh) to 9.7 min (160 atoms, 2×2×2 k-mesh) on 16 vCPUs, summing to 2.1 h.", "PBEsol+U single point (32 atoms, 28 k-points, spin-polarised): 76 s on 4 vCPUs (Intel Xeon).", "PBEsol+U single point, 2 runs (32 atoms, spin-polarised): 54 s (108 k-points) and 89 s (96 k-points) on 16 vCPUs (Intel Xeon).", "PBEsol+U relaxation (32 atoms, 60 k-points, spin-polarised, 5 steps): 48 s on 16 vCPUs (AMD EPYC).", "PBEsol+U single point with band energies, 2 runs (32 atoms, 108 k-points, spin-polarised): 45 s (bands at 18 k-points) and 3.8 min (bands at 99 k-points) on 16 vCPUs (Intel Xeon).", "PBEsol+U DFPT permittivity and Born charges with their ground state (32 atoms, 90 k-points, further k-points of its own for the field's response, spin-polarised): 4.3 min on 16 vCPUs (AMD EPYC).", "phono3py and FourPhonon, phonon Boltzmann transport with three-phonon scattering and randomly sampled four-phonon processes, after a fit of force constants to given forces (8 atoms, 1,445 three-phonon q-points): 4.3 min on 16 vCPUs (AMD EPYC).", "Together these used 38 vCPU-hours."]}}